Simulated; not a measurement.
{"molecule": "HfCl4(SMe2)", "what": "The cross section and rate for the ionisation of tetrachloro(dimethyl sulfide)hafnium by electrons, with its polarisability, in the gas", "formula": "C2H6Cl4HfS", "ligands": {"SMe2": "dimethyl sulfide"}, "about": "Each species is calculated as one molecule in vacuum, in its lowest form found. Molecules are chosen to fill series, and some have never been made.", "series": ["The ions of MCl4(SMe2), in the gas", "The ions of Hf(SMe2)X4, in the gas", "The ions of HfCl4L (L neutral), in the gas"], "method": {"structure": "The lowest form found of the neutral, a singlet, from starts that the learned potential OrbMol-v2 proposed. It was relaxed in ωB97X-D3(BJ), in PySCF.", "cross_section": "The binary-encounter-Bethe (BEB) model of Kim and Rudd (Phys. Rev. A 50, 3954), a formula with no fitted constant, on the binding and kinetic energies of Hartree–Fock orbitals from PySCF 2.15.1. Those are in def2-TZVP. The level with the largest share (95%) of the orbital that ωB97X-D3(BJ)'s ion lacks is moved to ωB97M-V's vertical ionisation energy, as is any that lies above that, and the others keep Hartree–Fock's energies, which are often too deep. The rates depend strongly on those levels, so they're rougher than the peak. It's the total over all the ions that a collision gives, but leaves out excitation followed by autoionisation. Orbitals of like energies are listed together. Atoms beyond Ne have that basis uncontracted, and SBKJC core potentials, after Huo and Kim (Chem. Phys. Lett. 319, 576). Ionisation from those cores is left out.", "on_G₀W₀'s_levels": "The same sum, on ωB97X-D3(BJ)'s orbitals in that basis, with their binding energies from PySCF's G₀W₀ (density-fitted, by analytic continuation), and with no level moved. Each estimates a band of the photoelectron spectrum, without spin–orbit coupling, though beyond about 20 eV a real band often breaks up into satellites. Levels that DFT puts deeper than 40 eV only keep DFT's energies, and are marked so. A level's make-up is Löwdin's, in the free atoms' orbitals.", "dipole_and_polarisability": "ωB97M-V without its VV10 term, in PySCF, with all electrons in x2c-TZVPPall and diffuse functions. The polarisability is the electronic part alone, from the dipole in small static fields."}, "checks_against_measurements": ["On 1 measured peak cross section of a transition metal's compound, BEB on Hartree–Fock's levels is off by 0.30 Å² (2.0%), but that is too few to judge. BEB on G₀W₀'s levels is off by 9.7%.", "The rates, and the cross sections away from the peak, aren't checked.", "On 23 measured first photoelectron bands of transition metals' compounds (mostly closed shells), G₀W₀ is off by a mean of 0.25 eV (2.6%) and at most 0.7 eV, which passes the limit of 5% that was set beforehand. Their deeper levels aren't checked.", "On 16 measured polarisabilities (of hydrides, halides, three metallocenes and OsO4), ωB97M-V is off by a mean of 0.31 Å³ (3.6%), which passes the limit of 6% that was set beforehand, as do its trends. It had no case like this one, so this counts as unchecked."], "vertical_ionisation_energy_eV": {"ωB97M-V": 10.06, "PBE0-D3(BJ)": 9.75, "r²SCAN-D4": 9.52, "B2GP-PLYP-D3(BJ)": 10.01}, "Hartree–Fock_orbitals_[binding_eV,kinetic_eV,electrons]": [[11.1, 23.5, 2, "moved to the ionisation energy"], [12.1, 24.0, 4], [12.5, 24.1, 4], [13.2, 22.6, 4], [13.5, 22.0, 4], [13.9, 24.9, 4], [14.2, 24.9, 4], [14.8, 28.8, 2], [15.0, 22.8, 2], [16.4, 27.0, 2], [16.9, 25.7, 2], [17.7, 23.2, 4], [23.3, 25.5, 2], [27.0, 34.0, 2], [29.0, 15.9, 6], [29.5, 15.3, 2], [30.6, 20.8, 2], [47.0, 43.1, 6], [83.7, 33.2, 2], [307.2, 435.9, 4]], "BEB_cross_section_Å²": {"12 eV": 0.307, "15 eV": 2.59, "20 eV": 8.49, "30 eV": 16.5, "50 eV": 23.0, "70 eV": 24.2, "100 eV": 23.4, "200 eV": 18.3, "500 eV": 10.6, "1000 eV": 6.36}, "its_peak": {"eV": 72, "Å²": 24.2}, "BEB_rate_coefficient_for_Maxwellian_electrons_m³_per_s": {"kT = 2 eV": {"value": 3.7e-16, "with_the_methods'_highest_and_lowest_ionisation_energies": [3.7e-16, 4.3e-16]}, "kT = 3 eV": {"value": 3.8e-15, "with_the_methods'_highest_and_lowest_ionisation_energies": [3.8e-15, 4.1e-15]}, "kT = 5 eV": {"value": 2.9e-14, "with_the_methods'_highest_and_lowest_ionisation_energies": [2.9e-14, 3e-14]}, "kT = 10 eV": {"value": 1.6e-13, "with_the_methods'_highest_and_lowest_ionisation_energies": [1.6e-13, 1.6e-13]}}, "on_G₀W₀'s_levels": {"G₀W₀_levels_[binding_eV,kinetic_eV,electrons,make-up]": [[10.4, 24.0, 2, "65% S 3p, 22% Cl 3p"], [11.2, 24.3, 4, "98% Cl 3p"], [11.6, 24.4, 4, "80% Cl 3p"], [12.2, 23.0, 4, "93% Cl 3p"], [12.5, 22.3, 4, "81% Cl 3p"], [12.8, 25.1, 4, "78% Cl 3p"], [13.1, 25.2, 4, "62% Cl 3p"], [13.9, 23.0, 2, "67% Cl 3p"], [13.9, 29.6, 2, "54% C 2p, 23% H 1s"], [15.4, 27.4, 2, "60% C 2p, 35% H 1s"], [15.8, 25.9, 2, "53% C 2p, 24% H 1s"], [16.4, 23.2, 4, "53% C 2p, 26% H 1s"], [20.7, 26.7, 2, "29% S 3s, 24% H 1s"], [23.8, 34.9, 2, "52% C 2s, 34% H 1s"], [24.2, 16.0, 6, "91% Cl 3s"], [24.6, 15.2, 2, "82% Cl 3s"], [26.2, 20.8, 2, "37% S 3s, 29% C 2s"], [42.7, 43.1, 6, "98% Hf 5p", "DFT's"], [75.0, 33.7, 2, "98% Hf 5s", "DFT's"], [281.1, 435.5, 4, "99% C 1s", "DFT's"]], "BEB_cross_section_Å²": {"12 eV": 0.485, "15 eV": 4.05, "20 eV": 10.9, "30 eV": 19.9, "50 eV": 26.7, "70 eV": 27.7, "100 eV": 26.5, "200 eV": 20.4, "500 eV": 11.7, "1000 eV": 7.0}, "its_peak": {"eV": 68, "Å²": 27.7}, "BEB_rate_coefficient_for_Maxwellian_electrons_m³_per_s": {"kT = 2 eV": 5.4e-16, "kT = 3 eV": 5.2e-15, "kT = 5 eV": 3.7e-14, "kT = 10 eV": 2e-13}, "agreement": "Its first level, at 10.35 eV, is 3% above ωB97M-V's vertical ionisation energy. Its peak is 14% above that on Hartree–Fock's levels, and its rate at kT = 3 eV is 38% above theirs."}, "in_ωB97M-V": {"dipole_moment_D": 5.59, "mean_polarisability_Å³": 21.1}, "atoms_in_ωB97X-D3(BJ)_Å": "Hf 0.000 0.000 0.000; Cl 0.929 -1.904 0.993; Cl 1.794 0.582 -1.403; Cl -1.951 -0.977 -0.876; Cl -0.276 1.328 1.918; C -2.628 2.511 -0.505; S -1.076 2.140 -1.326; C -0.096 3.568 -0.855; H -3.069 3.413 -0.950; H -2.467 2.648 0.573; H -3.294 1.655 -0.673; H -0.051 3.656 0.239; H -0.533 4.472 -1.301; H 0.913 3.411 -1.257", "run_times": ["ωB97X-D3(BJ) relaxations of a neutral species, with its vibrations, and its single points in four functionals and with spin–orbit coupling, and its ions at that structure, its Hartree–Fock orbitals and its dipole in small fields, in PySCF (14 atoms): 1,716 s on 8 vCPUs (AMD EPYC).", "ωB97X-D3(BJ) single points of a neutral and its cation, with the neutral's Hartree–Fock orbitals and G0W0 levels, in PySCF (14 atoms): 255 s on 8 vCPUs (AMD EPYC)."]}